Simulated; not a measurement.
{"formula": "MoMnRhGe", "space_group": "F-43m", "property": "orbital make-up of the electronic states", "method": {"name": "r²SCAN, with Löwdin's projections of the states", "program": "our DFT code", "known_error": "In our tests on 61 crystals, our DFT code and VASP agreed within 0.05 eV on a centre and 1 point on a share nine times in ten, but another choice of orbitals often changes a share by 10 to 60% of itself, and typically moves a centre by 0.1 eV, or by 0.3 for an early metal's d and 0.7 for a metal's p."}, "notes": ["Our DFT code projects the states on free atoms' orbitals, made orthogonal by Löwdin's method, and our own script averages over energy, so counts and shares are approximate.", "A shell's centre is the mean energy of the middle 80% of its filled states, over all its element's atoms, and its marks are the means around their 10% and 90% points. Its count includes its share of the bonds, so a formally empty shell has one too.", "Energies are from the Fermi level, and states are counted down to −12 eV, or −17 for Mo 4d, Ge 4s and Ge 4p. A shell may have gaps between its marks, so its centre is a mean and needn't be a level. Weight in a distant band can pull a mark far out, and the centre too.", "Densities of states are of both spins, and are converged to about 5%, except beside narrow peaks and in dips. Those at the Fermi level are averaged over about 0.1 eV, so beside a steep edge they take in its tail.", "The rest of the states lies in shells that aren't named, such as most elements' outer s, or in no orbital, as between the atoms. Most metals' empty p shells aren't projected on, so their neighbours' counts and shares take in part of that weight.", "The remaining notes are on the crystal's structure and ground state.", "r²SCAN can give a metal moments that are too large, or that the real one lacks, and can choose the wrong order."], "structure": {"cell": {"a": 6.075}, "sites": [["Mo", "4a", 0, 0, 0], ["Mn", "4c", 0.25, 0.25, 0.25], ["Rh", "4b", 0.5, 0.5, 0.5], ["Ge", "4d", 0.75, 0.75, 0.75]], "relaxed_in": "r²SCAN", "starting_structure": "a calculated one from the Alexandria database"}, "values": {"filled_shells": {"Mo 4d": {"electrons_per_atom": 5.5, "centre_eV": -2.57, "lower_mark_eV": -5.7, "upper_mark_eV": -0.8}, "Mn 3d": {"electrons_per_atom": 5.6, "centre_eV": -2.78, "lower_mark_eV": -4.7, "upper_mark_eV": -1.2}, "Rh 4d": {"electrons_per_atom": 8.4, "centre_eV": -3.19, "lower_mark_eV": -5.3, "upper_mark_eV": -1.2}, "Ge 4s": {"electrons_per_atom": 1.3, "centre_eV": -9.89, "lower_mark_eV": -10.8, "upper_mark_eV": -4.4}, "Ge 4p": {"electrons_per_atom": 2.9, "centre_eV": -4.44, "lower_mark_eV": -6.3, "upper_mark_eV": -1.5}}, "states_at_the_fermi_level_per_eV_per_atom": 0.43, "mean_states_per_eV_per_atom_in_ranges_from_the_fermi_level": {"−1.5 to 0 eV": 0.76, "−0.3 to 0 eV": 0.26, "0 to 0.3 eV": 0.39, "0 to 1.5 eV": 0.64}, "shares_at_the_fermi_level_percent": {"Mo 4d": 49, "Rh 4d": 31, "Mn 3d": 8, "Ge 4p": 7, "Ge 4s": 1, "the rest": 4}, "states_at_the_fermi_level_per_eV_per_atom_of_its_element": {"Mo 4d": 0.84, "Mn 3d": 0.14, "Rh 4d": 0.53, "Ge 4s": 0.017, "Ge 4p": 0.11}}, "ground_state": {"method": "r²SCAN", "program": "our DFT code", "energy_above_hull_meV_per_atom": 110, "magnetic_order": "ferrimagnetic"}, "notes_on_the_results": {"notes": ["Within 1.5 eV of the Fermi level the density of states, per eV and atom and averaged over about 0.1 eV, is highest (1.46) at −1.40 eV. It stays above half of that from −2.68 to −0.83 eV, which reaches beyond those 1.5 eV. Within 1.5 eV of the Fermi level it is lowest (0.19) at −0.25 eV."]}, "run_times": {"this_property": ["Our DFT code, r²SCAN single point with density of states (4 atoms, 10×10×10 k-mesh, 19×19×19 k-mesh for the density of states, spin-polarised): 74 s on 4 vCPUs (Intel Xeon)."]}}